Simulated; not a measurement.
{"formula": "Ca2BiIrO6", "space_group": "R-3", "property": "altermagnetism and spin splitting", "method": {"name": "r²SCAN", "program": "dft", "known_error": "Its classing of a given order agreed with a second analysis for all 137 antiferromagnets in our tests, so it is as sure as the calculated order and structure."}, "notes": ["In the calculated order, spins are opposed in all of the Ir–Ir pairs at 5.65 Å and in none at 5.88 Å. The real crystal's pattern can be another.", "The values leave out spin–orbit coupling.", "The remaining notes are on the crystal's structure and ground state.", "The magnetic orders were compared without spin–orbit coupling, which is strong on Ir, and can change which is lowest.", "r²SCAN can choose the wrong magnetic order, or give one to a crystal that really has none."], "caution": "The crystal's structure or ground state is in some doubt; see the notes after the results.", "structure": {"cell": {"a": 5.881, "c": 13.542}, "sites": [["Ca", "6c", 0, 0, 0.2749], ["Bi", "3a", 0, 0, 0], ["Ir", "3b", 0, 0, 0.5], ["O", "18f", 0.0329, 0.2898, 0.584]], "relaxed_in": "r²SCAN", "starting_structure": "a calculated one, made by putting other elements into a structure from the Materials Project or the Crystallography Open Database and relaxing it with the learned potential PET-OMat"}, "values": {"is_altermagnet": false, "largest_spin_moment_within_a_sphere_μB": 0.77}, "ground_state": {"method": "r²SCAN", "program": "dft", "energy_above_hull_meV_per_atom": 100, "magnetic_order": "antiferromagnetic"}, "notes_on_the_results": {"notes": ["It isn't an altermagnet, since a translation takes one spin's atoms to the other's, which makes the two spins' bands the same at every k-point. None of the orders that were searched is one.", "The remaining notes are on the crystal's structure and ground state.", "The Ir ions lie on a symmetry axis and, by a rough count from the net moment, may have their d level partly filled. Uniform strains that split it led to no clearly lower state, but no run started from a Jahn–Teller distortion that alternates from ion to ion. So r²SCAN could have missed a gap that needs such a distortion, or an order of the orbitals or charges.", "Without a U, the gap in r²SCAN of a compound with moments on an open d shell can be several times too narrow.", "Spin–orbit coupling takes the ground state's largest spin moment from 0.77 to 0.53 μB."]}}